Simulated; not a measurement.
{"formula": "MoO2Br2", "space_group": "Pmm2", "property": "orbital make-up of the electronic states", "method": {"name": "r²SCAN+rVV10, with Löwdin's projections of the states", "program": "our DFT code", "known_error": "In our tests on 61 crystals, our DFT code and VASP agreed within 0.05 eV on a centre and 1 point on a share nine times in ten, but another choice of orbitals often changes a share by 10 to 60% of itself, and typically moves a centre by 0.1 eV, or by 0.3 for an early metal's d and 0.7 for a metal's p."}, "notes": ["Our DFT code projects the states on free atoms' orbitals, made orthogonal by Löwdin's method, and our own script averages over energy, so counts and shares are approximate.", "A shell's centre is the mean energy of the middle 80% of its filled states, over all its element's atoms, and its marks are the means around their 10% and 90% points. Its count includes its share of the bonds, so a formally empty shell has one too.", "What a shell has below the lowest energy that is counted, as in the 2s bands of N, O and F, is left out, so its count can be short.", "Energies are from the valence-band top, and states are counted down to −12 eV. A shell may have gaps between its marks, so its centre is a mean and needn't be a level. Weight in a distant band can pull a mark far out, and the centre too.", "The shares of the highest filled and the lowest empty state are means over any states that are degenerate with them. Those within 0.3 eV can differ, since a flatter band nearby can outweigh that state.", "The rest of the states lies in shells that aren't named, such as most elements' outer s, or in no orbital, as between the atoms. Most metals' empty p shells aren't projected on, so their neighbours' counts and shares take in part of that weight.", "These states are calculated without spin–orbit coupling, which would split Br 4p."], "caution": "The crystal's structure or ground state is in some doubt; see the notes after the results.", "structure": {"cell": {"a": 3.708, "b": 8.442, "c": 3.98}, "sites": [["Mo", "1a", 0, 0, 0], ["O", "1a", 0, 0, 0.4276], ["O", "1c", 0.5, 0, 0.9271], ["Br", "2g", 0, 0.2884, 0.9016]], "relaxed_in": "r²SCAN+rVV10", "starting_structure": "a calculated one from the Alexandria database"}, "values": {"filled_shells": {"Mo 4d": {"electrons_per_atom": 3.6, "centre_eV": -4.67, "lower_mark_eV": -6.9, "upper_mark_eV": -1.9}, "O 2p": {"electrons_per_atom": 4.6, "centre_eV": -4.12, "lower_mark_eV": -6.5, "upper_mark_eV": -1.7}, "Br 4p": {"electrons_per_atom": 5.2, "centre_eV": -1.47, "lower_mark_eV": -3.6, "upper_mark_eV": -0.5}}, "shares_within_0.3_eV_of_the_valence_band_top_percent": {"Br 4p": 97, "O 2p": 2, "the rest": 1}, "shares_within_0.3_eV_of_the_conduction_band_bottom_percent": {"Mo 4d": 49, "Br 4p": 46, "O 2p": 4, "the rest": 1}, "shares_of_the_highest_filled_state_percent": {"Br 4p": 98, "O 2p": 2, "the rest": 1}, "shares_of_the_lowest_empty_state_percent": {"Mo 4d": 50, "Br 4p": 45, "O 2p": 3, "the rest": 1}}, "ground_state": {"method": "r²SCAN+rVV10", "program": "our DFT code", "energy_above_hull_meV_per_atom": 33, "magnetic_order": "none"}, "notes_on_the_results": {"notes": ["The remaining notes are on the crystal's structure and ground state.", "The crystal lies 33 meV per atom above another structure of this formula, one from the Materials Project in space group Cc.", "At its size, the gap in r²SCAN+rVV10 is typically 20 to 40% too narrow, by our tests, and can be under half the real one."]}, "run_times": {"this_property": ["Our DFT code, r²SCAN+rVV10 single point with density of states (5 atoms, 147 k-points, 1,470-point k-mesh for the density of states): 14 s on 16 vCPUs (Intel Xeon)."]}}